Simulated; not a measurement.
{"formula": "Y4GeTe2S", "space_group": "P2/m", "property": "Bader charges", "method": {"name": "r²SCAN+rVV10, with Bader's analysis of the density", "program": "our DFT code", "known_error": "In our tests on over 100 crystals, our DFT code's and VASP's mean charges of an element differed by 0.01 e in the median, and by about 0.3 e at most, in perchlorates, where our DFT code's match a calculation with all the electrons."}, "notes": ["A Bader charge is not an oxidation state: in a salt it's usually smaller, and in an alloy it also counts how the atoms share the space.", "Our own script averages the atoms' charges, and gives any maximum of the density on a bond between two like atoms of a non-metal or metalloid to those atoms.", "Electrons between the atoms, as in an electride, count as an atom's unless the density has a maximum there.", "The values leave out spin–orbit coupling."], "values": {"mean_charges_e": {"Y": 1.7, "Ge": -2.22, "Te": -1.44, "S": -1.71}, "mean_basin_volumes_Å3": {"Y": 16.4, "Ge": 34.4, "Te": 39.6, "S": 29.2}}, "structure": {"cell": {"a": 7.154, "b": 4.154, "c": 7.416, "beta": 108.95}, "sites": [["Y", "2m", 0.2621, 0, 0.7872], ["Y", "2n", 0.2379, 0.5, 0.2171], ["Ge", "1a", 0, 0, 0], ["Te", "1f", 0, 0.5, 0.5], ["Te", "1g", 0.5, 0, 0.5], ["S", "1e", 0.5, 0.5, 0]], "relaxed_in": "r²SCAN+rVV10", "starting_structure": "a calculated one from the Alexandria database"}, "ground_state": {"method": "r²SCAN+rVV10", "program": "our DFT code", "energy_above_hull_meV_per_atom": 14, "magnetic_order": "none"}, "run_times": {"this_property": ["Our DFT code, r²SCAN+rVV10 single point with Bader charges (8 atoms, 420 k-points): 15 s on 16 vCPUs (AMD EPYC)."]}}